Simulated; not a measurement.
{"formula": "Sc4SiSe2", "space_group": "Cmcm", "property": "Bader charges", "method": {"name": "r²SCAN, with Bader's analysis of the density", "program": "our DFT code", "known_error": "In our tests on over 100 crystals, our DFT code's and VASP's mean charges of an element differed by 0.01 e in the median, and by about 0.3 e at most, in perchlorates, where our DFT code's match a calculation with all the electrons."}, "notes": ["Sites are numbered by element in the order of the structure's list, and are given only where an element's atoms differ by 0.05 e or more.", "A Bader charge is not an oxidation state: in a salt it's usually smaller, and in an alloy it also counts how the atoms share the space.", "Our own script averages the atoms' charges, and gives any maximum of the density on a bond between two like atoms of a non-metal or metalloid to those atoms.", "Electrons between the atoms, as in an electride, count as an atom's unless the density has a maximum there."], "caution": "The crystal's structure or ground state is in some doubt; see the notes after the results.", "structure": {"cell": {"a": 3.803, "b": 12.415, "c": 12.505}, "sites": [["Sc", "4a", 0, 0, 0], ["Sc", "4c", 0, 0.454, 0.25], ["Sc", "8f", 0, 0.2793, 0.6292], ["Si", "4c", 0, 0.1058, 0.25], ["Se", "8f", 0, 0.362, 0.0631]], "relaxed_in": "r²SCAN", "starting_structure": "a calculated one from the Alexandria database"}, "values": {"mean_charges_e": {"Sc": 1.41, "Si": -2.29, "Se": -1.67}, "charges_of_unlike_sites_e": {"Sc1": 1.53, "Sc2": 1.44, "Sc3": 1.33}, "mean_basin_volumes_Å3": {"Sc": 13.4, "Si": 35.2, "Se": 29.3}}, "ground_state": {"method": "r²SCAN", "program": "our DFT code", "energy_above_hull_meV_per_atom": 89, "magnetic_order": "ferromagnetic", "kind_of_order_is_decided_in_this_method": false}, "notes_on_the_results": {"notes": ["The remaining notes are on the crystal's structure and ground state.", "The magnetic order is undecided, since the lowest states are too close to rank with confidence. DFT often gives a metal weak moments that the real one lacks, so this one's may not be real."]}, "run_times": {"this_property": ["Our DFT code, r²SCAN single point with Bader charges (14 atoms, 324 k-points, spin-polarised): 49 s on 16 vCPUs (AMD EPYC)."]}}